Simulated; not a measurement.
{"formula": "ZnGeO3", "space_group": "Pnma", "property": "thermal expansion", "method": {"name": "the quasi-harmonic approximation to first order (Grüneisen's relation), by finite displacements in r²SCAN", "program": "The DFT code for the forces and stresses, with our own scripts for the phonons and their sums", "known_error": "In our test of r²SCAN on 31 insulators without moments, mostly simple and all bonded in three dimensions, the mean coefficient near 300 K was typically 9% from the measured one, and nine in ten were within 20%, while the seven whose axes were compared, all uniaxial, were typically 1 × 10⁻⁶/K off along an axis and 4 at worst, which a crystal that expands more may exceed."}, "notes": ["The phonons are frozen waves at 4 special wavevectors, in supercells of up to 40 atoms, with the crystal pulled and pushed by up to 0.8%.", "The modes and the stiffness are kept as at 0 K, so above 300 K a real crystal's coefficient usually rises further than these do.", "The full quasi-harmonic approximation, which lets the crystal soften as it swells and here, as a simplification, takes each frequency as a straight line in the strain, tends to overshoot in insulators.", "The listed modes are at the volume of 0 K, and their Grüneisen parameters are for pressure from all sides. A single mode's is less sure than a group's, above all at a low frequency.", "Left out are defects, melting and other changes of phase, and any anharmonicity beyond the modes' shift with strain.", "A mean coefficient is over the directions, and at one temperature unless a range is named. The bulk moduli are Reuss's bound. Those at 0 and 300 K are the static lattice's at those temperatures' volumes, so they have only the softening that comes from swelling. The modes are grouped by frequency, and their Grüneisen parameters are weighted by heat capacity. Those, the thermal pressures and any compliances are at the volume of 0 K with zero-point motion, and the mean coefficient is the thermal pressure over three times the modulus there.", "Wavevectors q are in the reciprocal axes of the conventional cell.", "The remaining notes are on the crystal's structure and ground state.", "The gap in r²SCAN is typically 20 to 30% too narrow, by our tests."], "values": {"mean_linear_expansion_at_300_K_1e-6_per_K": 8.2, "expansion_by_axis_at_300_K_1e-6_per_K": {"a": 11.8, "b": 6.0, "c": 6.7}, "thermal_pressure_by_axis_at_300_K_MPa_per_K": {"a": 6.9, "b": 4.8, "c": 5.2}, "compliances_at_0_K_per_TPa": {"S11": 3.06, "S22": 3.45, "S33": 3.24, "S12": -0.93, "S13": -0.92, "S23": -0.79}, "mean_linear_expansion_by_temperature_1e-6_per_K": {"100 K": 3.3, "200 K": 6.4, "300 K": 8.2, "400 K": 9.1, "500 K": 9.6, "700 K": 10.1, "1000 K": 10.4, "1300 K": 10.5}, "mean_linear_expansion_from_300_to_1000_K_1e-6_per_K": 9.8, "fully_quasi_harmonic_expansion_at_300_K_1e-6_per_K": 8.5, "mean_gruneisen_parameter_at_300_K": 1.64, "mean_frequency_by_third_of_the_modes_cm-1": {"lowest": 162, "middle": 351, "highest": 602}, "gruneisen_parameter_by_third_of_the_modes": {"lowest": 1.8, "middle": 1.5, "highest": 1.6}, "part_of_mean_expansion_by_third_of_the_modes_1e-6_per_K": {"lowest": 3.7, "middle": 2.6, "highest": 1.8}, "thermal_pressure_at_300_K_MPa_per_K": 5.5, "zero_point_swelling_percent_of_volume": 0.83, "volume_at_300_K_Å3_per_atom": 9.38, "density_at_300_K_g_per_cm3": 6.59, "static_bulk_modulus_GPa": 232, "bulk_modulus_at_0_K_GPa": 224, "bulk_modulus_at_300_K_GPa": 220, "heat_capacity_at_constant_pressure_at_300_K_J_per_K_mol_atoms": 19.0, "specific_heat_at_300_K_J_per_g_K": 0.512, "calculated_wavevectors": [{"at": "q = (0, 1/2, 0)", "percent_of_zone": 25.0, "modes_as_cm-1_and_gruneisen_parameter": [[82, 1.5], [82, 1.5], [94, 0.9], [94, 0.9], [116, 2.1], [116, 2.1], [130, 2.3], [130, 2.3], [146, 2.0], [146, 2.0], [152, 2.5], [152, 2.5], [186, 2.24], [186, 2.24], [188, 1.42], [188, 1.42], [222, 1.76], [222, 1.76], [245, 1.24], [245, 1.24], [255, 1.47], [255, 1.47], [266, 1.11], [266, 1.11], [298, 1.31], [298, 1.31], [318, 1.32], [318, 1.32], [321, 1.74], [321, 1.74], [352, 1.41], [352, 1.41], [354, 1.35], [354, 1.35], [431, 1.22], [431, 1.22], [446, 1.58], [446, 1.58], [460, 2.13], [460, 2.13], [482, 2.21], [482, 2.21], [511, 1.7], [511, 1.7], [532, 1.6], [532, 1.6], [540, 1.46], [540, 1.46], [587, 1.18], [587, 1.18], [602, 1.14], [602, 1.14], [646, 1.7], [646, 1.7], [679, 1.71], [679, 1.71], [696, 1.61], [696, 1.61], [752, 1.55], [752, 1.55]]}, {"at": "q = (1/2, 1/2, 0)", "percent_of_zone": 25.0, "modes_as_cm-1_and_gruneisen_parameter": [[99, 2.3], [99, 2.3], [99, 2.3], [99, 2.3], [125, 1.6], [125, 1.6], [125, 1.6], [125, 1.6], [144, 2.0], [144, 2.0], [144, 2.0], [144, 2.0], [215, 1.59], [215, 1.59], [215, 1.59], [215, 1.59], [248, 1.48], [248, 1.48], [248, 1.48], [248, 1.48], [274, 1.47], [274, 1.47], [274, 1.47], [274, 1.47], [296, 1.44], [296, 1.44], [296, 1.44], [296, 1.44], [320, 1.46], [320, 1.46], [320, 1.46], [320, 1.46], [412, 1.52], [412, 1.52], [412, 1.52], [412, 1.52], [457, 1.71], [457, 1.71], [457, 1.71], [457, 1.71], [487, 1.71], [487, 1.71], [487, 1.71], [487, 1.71], [544, 1.54], [544, 1.54], [544, 1.54], [544, 1.54], [599, 1.36], [599, 1.36], [599, 1.36], [599, 1.36], [631, 1.65], [631, 1.65], [631, 1.65], [631, 1.65], [744, 1.57], [744, 1.57], [744, 1.57], [744, 1.57]]}, {"at": "q = (0, 1/2, 1/2)", "percent_of_zone": 25.0, "modes_as_cm-1_and_gruneisen_parameter": [[87, 2.8], [87, 2.8], [111, 2.6], [111, 2.6], [117, 1.4], [117, 1.4], [131, 2.0], [131, 2.0], [146, 1.2], [146, 1.2], [161, 1.9], [161, 1.9], [187, 1.78], [187, 1.78], [205, 1.72], [205, 1.72], [245, 1.32], [245, 1.32], [255, 1.92], [255, 1.92], [261, 1.48], [261, 1.48], [266, 1.36], [266, 1.36], [285, 1.4], [285, 1.4], [292, 1.39], [292, 1.39], [320, 1.51], [320, 1.51], [322, 1.31], [322, 1.31], [410, 1.25], [410, 1.25], [424, 1.57], [424, 1.57], [436, 1.91], [436, 1.91], [451, 1.52], [451, 1.52], [473, 1.81], [473, 1.81], [505, 1.49], [505, 1.49], [530, 2.22], [530, 2.22], [576, 1.75], [576, 1.75], [584, 1.62], [584, 1.62], [603, 1.21], [603, 1.21], [610, 1.2], [610, 1.2], [624, 1.56], [624, 1.56], [746, 1.57], [746, 1.57], [757, 1.54], [757, 1.54]]}, {"at": "q = (1/2, 1/2, 1/2)", "percent_of_zone": 25.0, "modes_as_cm-1_and_gruneisen_parameter": [[109, 2.3], [109, 2.3], [109, 2.3], [109, 2.3], [120, 2.0], [120, 2.0], [120, 2.0], [120, 2.0], [161, 1.7], [161, 1.7], [161, 1.7], [161, 1.7], [192, 1.2], [192, 1.2], [192, 1.2], [192, 1.2], [227, 1.06], [227, 1.06], [227, 1.06], [227, 1.06], [262, 1.6], [262, 1.6], [262, 1.6], [262, 1.6], [317, 1.52], [317, 1.52], [317, 1.52], [317, 1.52], [352, 1.54], [352, 1.54], [352, 1.54], [352, 1.54], [393, 1.56], [393, 1.56], [393, 1.56], [393, 1.56], [458, 1.54], [458, 1.54], [458, 1.54], [458, 1.54], [486, 1.89], [486, 1.89], [486, 1.89], [486, 1.89], [559, 1.56], [559, 1.56], [559, 1.56], [559, 1.56], [589, 1.24], [589, 1.24], [589, 1.24], [589, 1.24], [650, 1.71], [650, 1.71], [650, 1.71], [650, 1.71], [726, 1.53], [726, 1.53], [726, 1.53], [726, 1.53]]}]}, "structure": {"cell": {"a": 5.073, "b": 7.314, "c": 4.992}, "sites": [["Zn", "4c", 0.0393, 0.25, 0.4951], ["Ge", "4a", 0, 0, 0], ["O", "4c", 0.4419, 0.25, 0.6142], ["O", "8d", 0.191, 0.5608, 0.6849]], "relaxed_in": "r²SCAN", "starting_structure": "a calculated one from the Materials Cloud three-dimensional crystals database, as copied in the data set Massive Atomic Diversity"}, "ground_state": {"method": "r²SCAN", "program": "dft", "energy_above_hull_meV_per_atom": 100, "magnetic_order": "none"}, "notes_on_the_results": {"notes": ["As a check, a set that samples the zone more coarsely (one special wavevector, in a supercell of 40 atoms) gives a mean coefficient of 8.4 × 10⁻⁶/K and a mean Grüneisen parameter of 1.68, both at 300 K. Along an axis the two sets' coefficients differ by up to 0.4 × 10⁻⁶/K. Both sets were chosen by the learned potentials PET-OMAD and PET-MAD, which give 8.1 and 8.0 × 10⁻⁶/K for the mean coefficient at 300 K, on structures that the potentials relaxed and DFT didn't.", "In the coarser set of wavevectors, the Grüneisen parameters of the groups of modes differ by up to 0.11, and their mean frequencies by up to 1%.", "No mode at these wavevectors has a negative Grüneisen parameter.", "In DFT the crystal has no imaginary mode at the wavevectors that were calculated for these numbers, near the volume that zero-point motion gives it. It is stable throughout the zone in the learned potentials PET-OMAD, PET-MAD and PET-OMat, on structures that the potentials relaxed and DFT didn't.", "A separate calculation of its harmonic spectrum, by frozen waves, found no imaginary mode at its own wavevectors.", "The remaining notes are on the crystal's structure and ground state.", "Another structure of this formula, one from the Materials Project in space group R-3, lies 84 meV per atom below the crystal."]}, "run_times": {"this_property": ["The learned potential PET-OMAD, relaxation, and quasi-harmonic phonons in supercells (20-atom unit cell): 3.3 min on 4 vCPUs (Intel Xeon).", "The learned potential PET-MAD, relaxation, and quasi-harmonic phonons in supercells (20-atom unit cell): 4.6 min on 4 vCPUs (Intel Xeon).", "The learned potential PET-OMat, relaxation, and quasi-harmonic phonons in supercells (20-atom unit cell): 3.4 min on 4 vCPUs (Intel Xeon).", "r²SCAN single point, 30 runs (20 atoms, 144 k-points): 10 to 18 s each on 4 vCPUs (AMD EPYC), summing to 6.5 min.", "r²SCAN single point, 246 runs (40 atoms, 48 k-points): 12 to 33 s each on 16 vCPUs, summing to 75 min.", "Together these used 21 vCPU-hours."]}}